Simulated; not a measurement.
{"material": "ZnO with Li on 25% of the cation sites and B on 25% of the cation sites, stress-free", "series": ["ZnO with n Li on cation sites and n B on cation sites, in a cell of 48 formula units, stress-free: the number n changes", "ZnO with 12 Li on cation sites and 12 X on cation sites, in a cell of 48 formula units, stress-free: the element X changes"], "method": "Plane-wave PAW DFT in our DFT code, with static nuclei, in a neutral periodic cell of 48 formula units, Zn24Li12B12O48. Structures were searched with the learned potential PET-MAD, which also proposed the steps, and relaxed on r²SCAN+rVV10's forces at the k-point (¼, ¼, ¼). Values in r²SCAN, PBEsol and LDA are each relaxed again in that functional, on its own lattice, and HSE06's are single points on the r²SCAN+rVV10 structures. Energies, gaps and charges are taken on four k-points that include Γ, after a search for lower electronic states, which also tries spin in the main method, and in the others if the gap is narrow. A gap is between the last filled and the first empty level there, a defect's included. The smooth cutoff is centred at 570 eV, or 510 eV in HSE06. The cell's size and c/a are free, and it keeps its hexagonal shape. The cations are in one fixed quasi-random arrangement. Coordinations are Hoppe's effective ones, with their weighted bond lengths. The dopants' and vacancies' sites aren't searched again in the reversed state, so it can differ in energy.", "known_errors": ["The checks against measurements give mean differences, for r²SCAN+rVV10 unless another method is named. Our marks were set beforehand. A value's is in brackets, and changes between compositions or stresses have to be within 50% of their size, with 80% going the right way.", "The polarisation, against the remanent one of AlScN, AlBN, AlYN, AlGdN, GaScN and ZnMgO films: 7% off on 15 values (mark 10%); the changes are 37% off; 6 of 6 go the right way. This met our marks.", "The steepest slope of a uniform reversal's energy against its polarisation, in stress-free cells, against alloy films' coercive fields: 4.0 times as large on 9 values (mark 50%). This missed our marks. In clamped AlScN it's 6 times. Films switch by nuclei and moving walls.", "That slope's relative changes, against those of coercive fields: the changes are 39% off; 12 of 14 go the right way. This met our marks.", "Barriers have no measured values. Other dopants weren't checked, nor the effects of vacancies.", "VASP's r²SCAN+rVV10 differs by 1% on 6 barriers (of 228 meV per formula unit on average).", "In undoped crystals, on 24 barriers (of 409 meV per formula unit on average), the differences from the RPA are 3% for r²SCAN+rVV10, 4% for r²SCAN, 8% for PBEsol, 4% for LDA and 2% for HSE06.", "The free path is searched twice, the second time harder, and the lower sound one is kept. ", "Our DFT code warns that the Berry phases' mesh is coarse, but 2×2×4 k-points changed 7 polarisations by 0.2% at most.", "Another quasi-random arrangement of the dopants changed 12 uniform barriers by 4% on average, and 19 meV per formula unit at most."], "starting_state": {"r²SCAN+rVV10": {"a_A": 3.065, "c_A": 4.92, "c_over_a": 1.605, "mean_u": 0.3882, "least_and_most_buckling_of_a_column_A": [0.12, 1.19], "volume_per_cation_site_A3": 20.01, "by_element": {"Zn": {"coordination": 3.8, "bond_A": 1.957, "bader_charge_e": 1.3}, "Li": {"coordination": 3.7, "bond_A": 1.947, "bader_charge_e": 0.9}, "B": {"coordination": 3.1, "bond_A": 1.413, "bader_charge_e": 2.42}, "O": {"coordination": 1.9, "bond_A": 1.555, "bader_charge_e": -1.48}}}, "gap_eV": {"r²SCAN+rVV10": 2.36, "HSE06": 3.65}}, "uniform_reversal": {"by the layered hexagonal structure": {"motion": "Each buckled layer flattens, and buckles the other way.", "no_band_to_a_reversed_state": "In r²SCAN+rVV10 the reversed state had 2 of its 24 columns turn back. It ended with a mean buckling of 0.49 Å the reversed way, 2 columns flat, and its atoms 0.33 Å rms sideways from their sites."}}, "run_times": ["one route's r²SCAN+rVV10 relaxations and elastic bands in our DFT code, with starts and steps from PET-MAD (96 atoms): 468 s on 8 vCPUs (AMD EPYC 9755).", "r²SCAN+rVV10 single points in our DFT code, with a search for lower electronic states and Bader charges (96 atoms): 322 s on 8 vCPUs (AMD EPYC 9755).", "the phases, bands and saddle relaxed again in r²SCAN, in our DFT code, with steps from PET-MAD (96 atoms): 66 s on 8 vCPUs (AMD EPYC 9755).", "r²SCAN single points in our DFT code, with a search for lower electronic states (96 atoms): 41 s on 8 vCPUs (AMD EPYC 9755).", "the phases, bands and saddle relaxed again in PBEsol, in our DFT code, with steps from PET-MAD (96 atoms): 82 s on 8 vCPUs (AMD EPYC 9755).", "PBEsol single points in our DFT code, with a search for lower electronic states (96 atoms): 28 s on 8 vCPUs (AMD EPYC 9755).", "the phases, bands and saddle relaxed again in LDA, in our DFT code, with steps from PET-MAD (96 atoms): 79 s on 8 vCPUs (Intel Xeon 6975P-C).", "LDA single points in our DFT code, with a search for lower electronic states (96 atoms): 22 s on 8 vCPUs (AMD EPYC 9755).", "HSE06 single points in our DFT code, with a search for lower electronic states (96 atoms): 15 s on one H100."]}